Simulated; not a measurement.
{"formula": "LaGd2Mg3Ir2Pt", "space_group": "Amm2", "property": "plasma frequency and Fermi velocity", "method": {"name": "r²SCAN", "program": "The DFT code and BoltzTraP2 26.3.1", "known_error": "In our tests on 28 metals, its plasma frequencies missed the measured ones by 13% in the median and were mostly too high, most of all in the magnets Fe and FeSn, at 1.7 and 2.6 times the measured."}, "notes": ["BoltzTraP2 interpolated the bands from 1802 irreducible k-points. The sums over the Fermi surface are at 300 K, without spin–orbit coupling. The plasma frequency is Drude's, unscreened. All electrons are taken to have one mean free path λ, which isn't calculated. Correlations that make electrons heavier are left out.", "These are the figures of the magnetic order that is given, and can change much with that order.", "The remaining notes are on the crystal's structure and ground state.", "r²SCAN can choose the wrong magnetic order in a metal."], "values": {"plasma_frequency_eV": 2.4, "rms_fermi_velocity_1e5_m_per_s": 2.99, "resistivity_times_mean_free_path_1e-16_ohm_m2": 27.6, "lowest_plasma_frequency_eV": 1.89, "highest_plasma_frequency_eV": 3.17, "resistivity_times_mean_free_path_along_best_axis_1e-16_ohm_m2": 16.1, "resistivity_times_mean_free_path_along_worst_axis_1e-16_ohm_m2": 44.9}, "structure": {"cell": {"a": 4.076, "b": 12.758, "c": 7.45}, "sites": [["La", "2a", 0, 0, 0], ["Gd", "4d", 0, 0.2078, 0.371], ["Mg", "2b", 0.5, 0, 0.3394], ["Mg", "4e", 0.5, 0.1233, 0.6967], ["Ir", "4e", 0.5, 0.1692, 0.0764], ["Pt", "2a", 0, 0, 0.5713]], "relaxed_in": "r²SCAN", "starting_structure": "a calculated one from the Open Quantum Materials Database"}, "ground_state": {"method": "r²SCAN", "program": "dft", "energy_above_hull_meV_per_atom": 0, "magnetic_order": "antiferromagnetic"}, "notes_on_the_results": {"notes": ["The plasma frequency is 3.17 eV along a, 1.92 along b and 1.89 along c, with a root mean square of 2.40. On their own k-mesh, these sums have 0.53 states per eV and atom at the Fermi level.", "The resistivity times λ is 16.1 × 10⁻¹⁶ Ω m² along a, 40.7 along b and 44.9 along c, with a harmonic mean of 27.6."]}, "run_times": {"this_property": ["r²SCAN single point with band energies, 13 runs (18 atoms, 240 k-points, spin-polarised): from 51 s (bands at 40 k-points) to 3.4 min (bands at 450 k-points) on 16 vCPUs (AMD EPYC), summing to 31 min.", "BoltzTraP2, band interpolation and Boltzmann transport, 5 runs (18 atoms): from 3 s (14 bands, 40 irreducible k-points) to 19 s (16 bands, 1,802 irreducible k-points) on 4 vCPUs, summing to 39 s.", "Together these used 8.4 vCPU-hours."]}}